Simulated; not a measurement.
{"material": "amorphous SiO₂/largely crystalline HfO₂ with an oxide layer of 50% Tb and 50% Tm", "family": "dipole layers between amorphous silica and largely crystalline hafnia", "design": {"dopant": "Tb", "codopant": "Tm", "share": 50}, "added_cations_1e14_per_cm2": {"Tb": 3.63, "Tm": 3.63}, "method": "Learned potentials made this structure. NEP89 quenched the two films, and PET-MAD relaxed them, and then, with every mass set to 25 u, melted the middle of the stack at 5000 K, held it at 3200 K for 4.5 ps, cooled it to 1400 K in 9 ps and then to 100 K, and relaxed it. r²SCAN in our DFT code at 500 eV (PAW, Γ point, dipole correction) then relaxed it for up to 12 steps, towards 0.12 eV/Å. Atoms tagged 0 stayed where the potentials put them, and those tagged 2 moved as one body. The undoped stacks' and crystalline oxides' values were calculated beforehand in our DFT code, with the same PAW files. A threshold shift is the vacuum step of a blank, which is the same stack with a layer of HfO₂, less this stack's. The learned potential is poor for open 4f shells, so it melted Y in place of Tb, and only the DFT relaxation tells the two apart. There Tb is trivalent, with its 4f electrons held in the core, so their levels are left out of the gap. The learned potential is poor for open 4f shells, so it melted Lu in place of Tm, and only the DFT relaxation tells the two apart. There Tm is trivalent, with its 4f electrons held in the core, so their levels are left out of the gap.", "check_against_measurements": "This method missed its check: for six elements, differences between mean shifts were 0.32 V off, where 0.25 was allowed and predicting no change gives 0.44. That supports a large change's direction, and not its size. The other quantities are unchecked. No measured shift was compared for Tb. No measured shift was compared for Tm.", "limits": "There is no silicon channel, gate metal or fixed charge, and the layer was put at the interface by hand. The potentials have no explicit long-range electrostatics. PET-MAD's energies favour large dipoles more than r²SCAN's do, so it probably exaggerates differences between layers. The slab's free faces can set its gap. The melt's height is fixed by an assumed volume for each oxide, which the added thickness mostly repeats.", "note": "This is one small glass. Its step scatters from glass to glass by 0.6 to 1.2 V, depending on the layer, so only the mean of many is a prediction. A state's shares are as our DFT code divides it among the atoms, and another division would give other shares.", "caution": "Some of these results are doubtful; see the notes after them.", "zero_of_the_shifts": "The blank only adds HfO₂ to HfO₂, which should shift nothing, yet its vacuum step lies 0.26 ± 0.05 V from that of the stack with no layer, for an unknown cause. So the zero of these shifts is unsure by about that much, and those from the blank were mostly more negative than the measured ones.", "threshold_shift_of_all_cells_V": {"mean": -0.295, "standard_error": 0.077, "cells": 128, "mean_from_the_stack_with_no_layer": -0.03}, "r2SCAN": {"vacuum_step_hafnia_less_silica_eV": -0.729, "slab_gap_eV": 4.116, "highest_filled_state_shares": {"O": 0.95, "Si": 0.0, "Hf": 0.03, "Tb": 0.0, "Tm": 0.02}, "lowest_empty_state_shares": {"O": 0.42, "Si": 0.0, "Hf": 0.55, "Tb": 0.03, "Tm": 0.01}, "threshold_shift_V": -0.501, "largest_force_left_eV_per_angstrom": 0.109, "dopants": {"Tb": {"effective_coordination_number": 5.65, "oxygen_bond_angstrom": 2.304, "share_of_its_oxygens_on_Si": 0.32, "share_of_its_oxygens_on_Hf": 0.73}, "Tm": {"effective_coordination_number": 5.79, "oxygen_bond_angstrom": 2.247, "share_of_its_oxygens_on_Si": 0.25, "share_of_its_oxygens_on_Hf": 0.75}}, "Si_O_Si_bridges": 44, "oxygens_on_one_Si": 8, "O_O_bonds": 0}, "structure_from_the_learned_potentials": {"cell_angstrom": [10.5, 10.5, 29.0], "elements": "O Si O O Si Si O O O O O Si O Si O Si O O Si O O O O Si Si O Si O Si O Si O O O Si Si O O Si O O O Si O Si O Si Si Si O O O Si Si O O O Si O O O O O O O Si O O O O O O O O O Hf Hf O O O O O O O O Hf O O O O O O O Hf O O O O O O Hf Hf O O O O Hf O Hf Hf O O O Hf Hf O O O O Hf O O O Hf O Hf O O O Hf Hf Hf O Hf O Hf O Hf Hf Hf Hf O O Hf O O Tb Tm O Tb O O Tm Tm O O Tm O Tb Tb O O O O", "tags": "10000011001001100010110110111100101010111001000100110000111000100000101021221112222212211222121221111221111112211112122111212222222222111122111111111111111111111111", "positions_angstrom": [[8.871, 9.553, 9.657], [5.124, 1.172, 6.239], [5.323, 3.706, 8.577], [8.865, 1.651, 5.942], [7.66, 2.62, 6.461], [10.136, 1.412, 6.912], [7.234, 0.656, 12.752], [3.537, 0.312, 10.558], [8.237, 4.099, 6.208], [4.528, 6.225, 8.583], [10.499, 7.267, 12.766], [8.641, 9.618, 8.069], [7.549, 8.554, 5.217], [3.446, 1.208, 11.908], [2.544, 2.512, 11.663], [0.167, 6.698, 8.603], [8.772, 8.165, 7.367], [3.753, 8.69, 9.044], [2.766, 9.945, 9.423], [9.89, 0.076, 7.79], [8.796, 3.455, 10.125], [4.901, 1.734, 12.406], [0.75, 8.021, 7.807], [9.689, 7.803, 11.51], [10.273, 10.181, 10.338], [2.434, 0.303, 8.103], [6.689, 6.873, 11.066], [8.056, 7.579, 11.711], [2.19, 3.966, 11.06], [3.32, 4.41, 9.991], [5.025, 7.752, 8.627], [9.002, 6.321, 5.398], [6.286, 1.643, 10.25], [10.246, 2.674, 7.94], [7.402, 0.071, 14.306], [6.013, 2.256, 8.774], [10.01, 9.421, 11.75], [3.163, 4.462, 7.18], [10.158, 2.777, 9.608], [2.107, 5.013, 12.313], [5.722, 6.762, 12.37], [3.552, 1.296, 5.859], [1.809, 5.321, 6.877], [2.81, 0.395, 13.131], [9.44, 5.14, 6.427], [1.423, 5.681, 8.43], [2.34, 0.419, 6.493], [8.075, 4.275, 11.326], [8.935, 7.883, 5.758], [7.305, 10.165, 7.344], [1.267, 9.617, 9.974], [7.106, 3.23, 12.137], [4.047, 4.688, 8.572], [1.264, 8.144, 6.258], [5.156, 1.198, 7.877], [0.493, 4.634, 6.157], [6.148, 7.781, 9.819], [6.429, 1.788, 11.881], [10.264, 1.288, 10.284], [9.471, 5.82, 7.904], [0.996, 1.225, 6.087], [10.416, 8.448, 5.354], [7.122, 5.389, 10.58], [2.024, 6.709, 6.011], [6.22, 2.295, 5.749], [6.49, 9.203, 6.296], [7.465, 2.416, 8.065], [5.609, 8.139, 7.152], [10.212, 7.125, 10.102], [2.268, 9.375, 5.97], [0.814, 3.715, 10.234], [5.518, 10.246, 5.561], [4.296, 5.015, 23.733], [0.395, 4.914, 20.109], [6.78, 10.264, 21.965], [8.255, 3.264, 23.352], [7.34, 6.646, 19.576], [0.883, 8.257, 16.641], [0.306, 8.764, 20.072], [1.53, 3.261, 21.966], [4.298, 8.513, 23.73], [6.777, 3.265, 21.97], [9.503, 3.272, 21.765], [4.298, 1.514, 23.73], [0.548, 0.185, 15.131], [5.665, 5.015, 22.26], [4.256, 10.266, 21.773], [5.667, 5.128, 20.151], [9.623, 3.889, 14.926], [1.53, 6.761, 21.969], [1.856, 1.509, 23.78], [9.55, 1.516, 23.718], [3.774, 2.095, 16.23], [0.417, 5.011, 22.252], [6.068, 3.455, 17.682], [7.11, 8.515, 23.781], [1.855, 5.008, 23.782], [9.081, 6.437, 18.185], [0.912, 5.151, 16.578], [1.103, 2.787, 18.119], [9.094, 10.414, 19.726], [0.42, 8.51, 22.249], [4.252, 6.766, 21.774], [3.841, 7.607, 17.35], [5.375, 7.372, 15.049], [1.709, 7.151, 18.756], [2.404, 0.89, 14.99], [5.36, 8.424, 20.124], [4.872, 8.95, 16.252], [0.42, 1.51, 22.248], [7.111, 1.513, 23.78], [5.575, 10.264, 17.722], [2.914, 10.161, 18.942], [4.725, 10.258, 19.602], [9.967, 3.142, 19.39], [1.856, 8.512, 23.78], [5.539, 1.549, 20.097], [6.779, 6.764, 21.97], [1.533, 10.261, 21.963], [2.356, 3.574, 16.879], [10.113, 10.386, 18.033], [8.155, 1.78, 19.465], [9.549, 5.016, 23.726], [6.671, 3.294, 19.563], [9.55, 8.512, 23.721], [8.256, 6.762, 23.353], [4.25, 3.269, 21.775], [9.503, 6.765, 21.764], [7.108, 5.014, 23.783], [3.001, 3.26, 23.359], [8.256, 10.262, 23.35], [5.668, 1.513, 22.258], [9.506, 10.264, 21.764], [3.003, 10.26, 23.356], [8.21, 8.48, 19.759], [2.184, 6.668, 16.536], [0.089, 1.389, 20.197], [10.417, 6.754, 19.576], [3.002, 6.76, 23.359], [5.668, 8.514, 22.258], [1.266, 9.298, 18.314], [7.247, 5.392, 15.652], [8.143, 4.656, 19.763], [9.108, 5.139, 16.399], [6.118, 6.72, 18.11], [3.199, 9.792, 15.872], [7.414, 7.035, 14.117], [5.353, 5.427, 16.627], [9.06, 4.986, 12.352], [3.69, 6.314, 13.551], [9.498, 6.665, 15.029], [3.56, 5.207, 15.359], [0.19, 5.286, 13.634], [9.939, 2.039, 15.949], [7.938, 1.25, 15.327], [3.426, 5.033, 17.908], [0.09, 8.577, 14.64], [1.453, 2.667, 15.268], [5.89, 1.594, 16.518], [4.016, 6.573, 19.414], [1.967, 7.168, 14.534], [9.155, 3.393, 17.516], [5.908, 10.312, 14.971], [8.255, 9.174, 14.36]]}, "structure_after_r2SCAN": {"cell_angstrom": [10.5, 10.5, 29.0], "elements": "O Si O O Si Si O O O O O Si O Si O Si O O Si O O O O Si Si O Si O Si O Si O O O Si Si O O Si O O O Si O Si O Si Si Si O O O Si Si O O O Si O O O O O O O Si O O O O O O O O O Hf Hf O O O O O O O O Hf O O O O O O O Hf O O O O O O Hf Hf O O O O Hf O Hf Hf O O O Hf Hf O O O O Hf O O O Hf O Hf O O O Hf Hf Hf O Hf O Hf O Hf Hf Hf Hf O O Hf O O Tb Tm O Tb O O Tm Tm O O Tm O Tb Tb O O O O", "tags": "10000011001001100010110110111100101010111001000100110000111000100000101021221112222212211222121221111221111112211112122111212222222222111122111111111111111111111111", "positions_angstrom": [[8.885, 9.537, 9.652], [5.124, 1.172, 6.239], [5.323, 3.706, 8.577], [8.865, 1.651, 5.942], [7.66, 2.62, 6.461], [10.136, 1.412, 6.912], [7.246, 0.507, 12.612], [3.608, 0.318, 10.472], [8.237, 4.099, 6.208], [4.528, 6.225, 8.583], [10.381, 7.122, 12.716], [8.641, 9.618, 8.069], [7.549, 8.554, 5.217], [3.45, 1.154, 11.844], [2.594, 2.475, 11.576], [0.167, 6.698, 8.603], [8.772, 8.165, 7.367], [3.753, 8.69, 9.044], [2.777, 9.939, 9.41], [9.89, 0.076, 7.79], [8.809, 3.389, 10.21], [4.896, 1.61, 12.423], [0.75, 8.021, 7.807], [9.638, 7.756, 11.475], [10.292, 10.139, 10.349], [2.434, 0.303, 8.103], [6.678, 6.794, 10.943], [8.014, 7.531, 11.583], [2.181, 3.908, 10.996], [3.316, 4.414, 9.974], [5.025, 7.752, 8.627], [9.002, 6.321, 5.398], [6.269, 1.593, 10.22], [10.246, 2.674, 7.94], [7.405, -0.193, 14.128], [6.013, 2.256, 8.774], [10.017, 9.353, 11.745], [3.163, 4.462, 7.18], [10.144, 2.731, 9.612], [2.034, 4.934, 12.233], [5.679, 6.606, 12.192], [3.552, 1.296, 5.859], [1.809, 5.321, 6.877], [2.696, 0.275, 12.936], [9.44, 5.14, 6.427], [1.423, 5.681, 8.43], [2.34, 0.419, 6.493], [7.982, 4.226, 11.328], [8.935, 7.883, 5.758], [7.305, 10.165, 7.344], [1.296, 9.597, 9.993], [7.007, 3.163, 12.107], [4.047, 4.688, 8.572], [1.264, 8.144, 6.258], [5.156, 1.198, 7.877], [0.493, 4.634, 6.157], [6.184, 7.788, 9.754], [6.409, 1.683, 11.849], [10.282, 1.246, 10.283], [9.471, 5.82, 7.904], [0.996, 1.225, 6.087], [10.416, 8.448, 5.354], [7.119, 5.313, 10.436], [2.024, 6.709, 6.011], [6.22, 2.295, 5.749], [6.49, 9.203, 6.296], [7.465, 2.416, 8.065], [5.609, 8.139, 7.152], [10.219, 7.111, 10.085], [2.268, 9.375, 5.97], [0.816, 3.672, 10.174], [5.518, 10.246, 5.561], [4.043, 4.61, 23.479], [0.245, 4.438, 19.862], [6.528, 9.859, 21.712], [8.002, 2.859, 23.099], [7.287, 6.265, 19.406], [0.846, 7.95, 16.527], [0.06, 8.33, 19.827], [1.278, 2.856, 21.713], [4.045, 8.108, 23.476], [6.525, 2.86, 21.716], [9.25, 2.868, 21.511], [4.046, 1.109, 23.476], [0.553, -0.085, 15.102], [5.413, 4.61, 22.006], [4.003, 9.861, 21.519], [5.495, 4.725, 19.929], [9.595, 3.643, 14.768], [1.278, 6.356, 21.715], [1.603, 1.104, 23.526], [9.298, 1.111, 23.465], [3.69, 1.705, 16.106], [0.164, 4.606, 21.998], [5.901, 3.152, 17.46], [6.857, 8.11, 23.527], [1.602, 4.604, 23.528], [9.015, 6.104, 18.082], [0.825, 4.836, 16.429], [0.848, 2.334, 17.732], [8.79, 10.031, 19.479], [0.167, 8.105, 21.996], [3.999, 6.361, 21.521], [3.86, 7.21, 17.058], [5.388, 7.022, 14.841], [1.724, 6.804, 18.57], [2.39, 0.601, 14.838], [5.075, 8.088, 19.886], [4.85, 8.609, 15.988], [0.168, 1.105, 21.995], [6.858, 1.108, 23.526], [5.445, 9.908, 17.508], [2.709, 9.884, 18.6], [4.498, 9.909, 19.335], [9.716, 2.736, 19.152], [1.603, 8.107, 23.527], [5.309, 1.177, 19.847], [6.527, 6.359, 21.717], [1.28, 9.856, 21.71], [2.25, 3.215, 16.691], [9.816, 10.002, 17.783], [7.899, 1.388, 19.182], [9.296, 4.611, 23.472], [6.44, 2.935, 19.345], [9.298, 8.107, 23.467], [8.004, 6.357, 23.1], [3.998, 2.864, 21.521], [9.25, 6.36, 21.511], [6.856, 4.609, 23.529], [2.748, 2.855, 23.105], [8.004, 9.857, 23.097], [5.415, 1.108, 22.005], [9.254, 9.86, 21.511], [2.75, 9.855, 23.102], [7.863, 8.208, 19.534], [2.137, 6.331, 16.371], [-0.138, 0.982, 19.932], [10.486, 6.302, 19.333], [2.75, 6.355, 23.105], [5.416, 8.109, 22.004], [1.007, 9.035, 18.149], [7.186, 5.059, 15.451], [7.986, 4.208, 19.54], [8.991, 4.814, 16.249], [6.065, 6.315, 17.96], [3.212, 9.352, 15.401], [7.46, 6.69, 13.914], [5.271, 5.126, 16.396], [8.79, 5.019, 12.456], [3.658, 6.147, 13.398], [9.45, 6.424, 15.005], [3.478, 4.926, 15.131], [0.19, 5.138, 13.62], [9.942, 1.772, 15.794], [7.929, 0.954, 15.174], [3.313, 4.674, 17.665], [0.01, 8.349, 14.576], [1.444, 2.418, 15.003], [5.876, 1.257, 16.365], [3.94, 6.228, 19.182], [1.82, 6.843, 14.394], [8.936, 3.054, 17.295], [5.914, 9.996, 14.756], [8.268, 8.921, 14.152]]}, "notes_on_the_results": {"known_limit": "Where our DFT code holds a lanthanide's 4f shell in the core, it uses pslibrary's PAW files with an added f projector. That projector was set by agreement with VASP, so a repeat in VASP isn't wholly independent. "}, "run_times": ["melt and quench of 2 cells with the learned potential PET-MAD, 64 runs (164 atoms): 1,967 to 5,433 s each on 4 vCPUs (AMD EPYC, Intel Xeon).", "r²SCAN relaxation in our DFT code, 128 runs (164 atoms): 155 to 978 s each on 16 vCPUs (AMD EPYC, Intel Xeon).", "HSE06 single point in our DFT code, 4 runs (164 atoms): 608 to 1,750 s each on 16 vCPUs (AMD EPYC, Intel Xeon)."]}